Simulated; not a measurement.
{"material": "amorphous Mg₀.₆Y₀.₄O₁.₂ on 4H-SiC", "family": "amorphous insulators on GaN and silicon carbide", "design": {"channel": "4H-SiC", "host": "Mg", "guest": "Y", "share": 0.4, "nitrogen": 0}, "what": "one cell of amorphous Mg₀.₆Y₀.₄O₁.₂", "formula": "Mg30Y20O60", "method": "Quenched from the melt with the learned potential PET-MAD, which also gave the vibrations, and relaxed with its cell in r²SCAN (our DFT code). The gap with vibrations is from one snapshot, so its difference from the gap at rest is noisy. A gap is at Γ. It passes over one filled level for every 20 anions, and up to as many empty ones that are spread over fewer than ten atoms. The optical permittivity is from r²SCAN in VASP.", "check_against_measurements": {"summary": "Barriers for holes were compared with 18 photoemission values from three groups, mostly of simple oxides on GaN. A change of insulator within one group's values was 0.63 eV off, against 1.03 eV for predicting no change, but among the metal oxides alone it was hardly better than predicting no change. Barriers for electrons failed the same check (1.6 eV off, no better than no change), and oxynitrides, the interface's own dipole and the other properties are unchecked.", "properties": {"barrier for holes": {"bar": "missed, with an error in a change of 0.63 eV, where 0.5 was allowed and predicting no change gives 1.03", "least_change_taken_as_resolved": "0.65 eV"}}, "failed": {"barrier for electrons": "an error in a change of 1.63 eV, against a bar of 0.50 and 1.60 for predicting no change"}}, "known_limit": "Against 12 measured cases on GaN and SiC, ten of this method's conduction edges were within about 0.8 eV, as often high as low. MgO's was about 3 eV too low, and that of an oxide of Al and Ti 1.5 eV too high. So a change in the barrier for electrons between insulators was no better than predicting none.", "caveats": ["By our own rule, a cell is partly crystallised if its cations' strongest Bragg peak is over half a perfect crystal's. Glassy ones have 0.15 to 0.4 of it, and some lie between.", "The hybrid's gaps of these glasses can miss those of real films by about 2 eV either way. Silica's is 9.9 eV against a measured 8.9 (Afanas'ev and Stesmans, 2000), and MgO's barriers on GaN are 2.3 eV for holes and 0.1 for electrons, against a measured 1.2 and 2.8 (Supardan and colleagues, 2019)."], "quench_ps": 14.1, "partly_crystallised": false, "density_g_cm3": 3.903, "optical_permittivity_zz": 3.322, "gap_ev": {"r2scan": 3.631, "hse06": 4.571, "dielectric_dependent_pbe0": 5.754, "dielectric_dependent_pbe0_with_vibrations": 5.393}, "cations": {"Mg": {"anions_around": 4.433, "median_bond_angstrom": 2.016}, "Y": {"anions_around": 6.15, "median_bond_angstrom": 2.272}}, "largest_force_left_ev_angstrom": 0.027, "structure_from_learned_potential": {"lattice_angstrom": [[11.388, 0.0, 0.0], [0.0, 11.388, 0.0], [0.0, 0.0, 11.388]], "sites_fractional": [["Y", 0.6433, 0.5998, 0.052], ["O", 0.8725, 0.8776, 0.7417], ["Y", 0.3106, 0.8322, 0.3147], ["Mg", 0.7799, 0.8569, 0.8865], ["Mg", 0.2396, 0.0958, 0.4012], ["Y", 0.0105, 0.8212, 0.3877], ["O", 0.7857, 0.1451, 0.3043], ["Mg", 0.7639, 0.2938, 0.8873], ["Mg", 0.202, 0.8901, 0.5669], ["O", 0.5538, 0.4743, 0.6358], ["Mg", 0.7891, 0.593, 0.8316], ["O", 0.5157, 0.7318, 0.1385], ["Y", 0.1283, 0.5715, 0.2245], ["Mg", 0.7632, 0.9893, 0.408], ["Mg", 0.7233, 0.5064, 0.2941], ["Mg", 0.7168, 0.9251, 0.6573], ["O", 0.9523, 0.5665, 0.7893], ["Y", 0.8456, 0.2665, 0.4447], ["Mg", 0.3607, 0.084, 0.6217], ["O", 0.5728, 0.244, 0.8862], ["O", 0.3799, 0.3594, 0.7458], ["O", 0.3039, 0.1751, 0.044], ["O", 0.3609, 0.4889, 0.4739], ["Mg", 0.2415, 0.3627, 0.3672], ["O", 0.8434, 0.9384, 0.0275], ["O", 0.7054, 0.4615, 0.9175], ["Mg", 0.709, 0.4894, 0.5798], ["O", 0.6279, 0.2728, 0.4832], ["O", 0.5621, 0.0159, 0.0486], ["O", 0.5244, 0.2304, 0.2041], ["O", 0.8625, 0.4388, 0.5347], ["O", 0.9355, 0.348, 0.9167], ["O", 0.1852, 0.0535, 0.6375], ["Y", 0.6348, 0.7785, 0.3056], ["Y", 0.5345, 0.4469, 0.8275], ["Mg", 0.273, 0.6919, 0.7618], ["O", 0.3535, 0.9639, 0.1782], ["Y", 0.9383, 0.3837, 0.701], ["O", 0.034, 0.6662, 0.0536], ["O", 0.2997, 0.4493, 0.2066], ["Mg", 0.7674, 0.7066, 0.5373], ["O", 0.9938, 0.2125, 0.5494], ["Y", 0.9694, 0.0432, 0.6558], ["O", 0.1099, 0.3186, 0.7327], ["Y", 0.3683, 0.5891, 0.0485], ["Mg", 0.2295, 0.4325, 0.7622], ["Y", 0.1794, 0.0588, 0.1522], ["O", 0.7434, 0.6546, 0.2051], ["Y", 0.0031, 0.7327, 0.6844], ["O", 0.4505, 0.409, 0.0121], ["Mg", 0.9497, 0.5329, 0.4147], ["O", 0.0414, 0.0863, 0.8336], ["O", 0.0251, 0.8964, 0.5558], ["Mg", 0.6045, 0.3071, 0.0565], ["O", 0.4189, 0.724, 0.679], ["O", 0.1464, 0.9592, 0.3197], ["Mg", 0.5166, 0.9373, 0.4823], ["O", 0.1717, 0.8258, 0.7339], ["O", 0.776, 0.2804, 0.7156], ["O", 0.9773, 0.6636, 0.2849], ["O", 0.829, 0.8803, 0.2859], ["O", 0.6821, 0.8511, 0.505], ["O", 0.214, 0.2149, 0.2726], ["Mg", 0.5071, 0.7745, 0.8146], ["O", 0.5387, 0.062, 0.6326], ["O", 0.2337, 0.6318, 0.9219], ["O", 0.9335, 0.6812, 0.5151], ["Y", 0.4878, 0.6323, 0.5343], ["O", 0.1944, 0.7439, 0.4482], ["Mg", 0.9831, 0.0219, 0.978], ["Mg", 0.3574, 0.2671, 0.9023], ["Mg", 0.4535, 0.8764, 0.065], ["Y", 0.2199, 0.9838, 0.8355], ["O", 0.6681, 0.5998, 0.4351], ["O", 0.5041, 0.6262, 0.9087], ["Mg", 0.6092, 0.1748, 0.3398], ["Y", 0.8835, 0.7552, 0.1293], ["O", 0.0312, 0.1628, 0.0722], ["Mg", 0.4364, 0.1067, 0.1337], ["O", 0.3943, 0.8856, 0.9011], ["Mg", 0.1681, 0.7647, 0.0215], ["O", 0.6336, 0.895, 0.8062], ["O", 0.0663, 0.4234, 0.1215], ["O", 0.7897, 0.064, 0.5656], ["Mg", 0.1539, 0.2207, 0.607], ["Y", 0.5246, 0.0509, 0.8539], ["O", 0.4716, 0.7753, 0.4041], ["Mg", 0.2153, 0.3201, 0.1105], ["O", 0.7807, 0.7044, 0.9631], ["O", 0.8628, 0.4021, 0.3002], ["Y", 0.9147, 0.3052, 0.1296], ["O", 0.294, 0.2317, 0.5055], ["O", 0.7573, 0.22, 0.0515], ["Y", 0.4455, 0.3423, 0.5619], ["O", 0.1277, 0.9288, 0.0075], ["Mg", 0.6716, 0.1768, 0.6242], ["O", 0.3543, 0.1165, 0.7974], ["O", 0.615, 0.4502, 0.1768], ["O", 0.2044, 0.3702, 0.9334], ["Mg", 0.2074, 0.5792, 0.5089], ["Mg", 0.4571, 0.3875, 0.1949], ["Mg", 0.0766, 0.2458, 0.8949], ["O", 0.2558, 0.7109, 0.1637], ["O", 0.7251, 0.632, 0.6815], ["O", 0.1807, 0.5744, 0.6766], ["Y", 0.7294, 0.0466, 0.1413], ["O", 0.1171, 0.4806, 0.4003], ["O", 0.344, 0.9741, 0.4787], ["O", 0.6019, 0.9962, 0.3304], ["Y", 0.0594, 0.5121, 0.9447]]}, "structure_after_r2scan": {"lattice_angstrom": [[11.704, 0.195, -0.135], [0.195, 11.14, 0.248], [-0.135, 0.248, 11.323]], "sites_fractional": [["Y", 0.6432, 0.604, 0.0571], ["O", 0.8748, 0.868, 0.7442], ["Y", 0.3079, 0.8234, 0.315], ["Mg", 0.7797, 0.8626, 0.8861], ["Mg", 0.2313, 0.0947, 0.4043], ["Y", 0.01, 0.8262, 0.3852], ["O", 0.7922, 0.1365, 0.3033], ["Mg", 0.76, 0.2965, 0.8831], ["Mg", 0.2007, 0.886, 0.567], ["O", 0.5501, 0.4423, 0.6298], ["Mg", 0.7872, 0.5886, 0.8359], ["O", 0.5161, 0.7299, 0.1434], ["Y", 0.1305, 0.5698, 0.2231], ["Mg", 0.7583, 0.9813, 0.4092], ["Mg", 0.7189, 0.4916, 0.3012], ["Mg", 0.729, 0.9105, 0.6528], ["O", 0.9458, 0.5713, 0.786], ["Y", 0.8584, 0.2657, 0.4297], ["Mg", 0.3535, 0.0816, 0.6145], ["O", 0.5772, 0.2528, 0.8812], ["O", 0.3724, 0.3938, 0.7686], ["O", 0.3156, 0.1793, 0.0529], ["O", 0.3524, 0.4798, 0.4868], ["Mg", 0.2486, 0.3616, 0.3747], ["O", 0.8496, 0.9412, 0.0233], ["O", 0.7002, 0.4599, 0.9319], ["Mg", 0.7023, 0.4409, 0.5759], ["O", 0.6709, 0.2914, 0.4645], ["O", 0.5661, 0.013, 0.0456], ["O", 0.5379, 0.226, 0.198], ["O", 0.8614, 0.4442, 0.5224], ["O", 0.932, 0.3529, 0.9138], ["O", 0.1856, 0.0493, 0.6348], ["Y", 0.6346, 0.7653, 0.3096], ["Y", 0.5386, 0.4685, 0.8222], ["Mg", 0.2771, 0.6882, 0.7635], ["O", 0.3613, 0.9576, 0.1802], ["Y", 0.9345, 0.389, 0.6948], ["O", 0.0323, 0.6725, 0.0504], ["O", 0.303, 0.4468, 0.2095], ["Mg", 0.7633, 0.6751, 0.5456], ["O", 0.9883, 0.2114, 0.5604], ["Y", 0.9654, 0.0376, 0.6583], ["O", 0.1073, 0.327, 0.7305], ["Y", 0.3736, 0.5933, 0.0537], ["Mg", 0.2173, 0.4401, 0.7715], ["Y", 0.1919, 0.0599, 0.1486], ["O", 0.7475, 0.6479, 0.2106], ["Y", 0.0125, 0.7288, 0.6806], ["O", 0.4499, 0.4121, 0.0127], ["Mg", 0.9522, 0.5381, 0.4084], ["O", 0.0404, 0.0899, 0.8289], ["O", 0.0266, 0.898, 0.5532], ["Mg", 0.6102, 0.3163, 0.0525], ["O", 0.423, 0.7044, 0.6825], ["O", 0.15, 0.9603, 0.3183], ["Mg", 0.512, 0.9291, 0.4656], ["O", 0.1759, 0.828, 0.7393], ["O", 0.77, 0.2966, 0.7088], ["O", 0.9854, 0.6697, 0.2835], ["O", 0.821, 0.8798, 0.2796], ["O", 0.6818, 0.8379, 0.5071], ["O", 0.2127, 0.2161, 0.2735], ["Mg", 0.5065, 0.7835, 0.808], ["O", 0.5199, 0.1266, 0.6253], ["O", 0.234, 0.6306, 0.9261], ["O", 0.9276, 0.6844, 0.5145], ["Y", 0.4873, 0.6122, 0.5331], ["O", 0.1914, 0.7431, 0.4513], ["Mg", 0.9896, 0.0211, 0.9781], ["Mg", 0.3573, 0.2869, 0.9166], ["Mg", 0.4571, 0.8781, 0.0602], ["Y", 0.2241, 0.99, 0.8318], ["O", 0.6593, 0.5902, 0.4335], ["O", 0.505, 0.6393, 0.9159], ["Mg", 0.6253, 0.1833, 0.3389], ["Y", 0.8798, 0.7521, 0.1304], ["O", 0.039, 0.1632, 0.0665], ["Mg", 0.4488, 0.1002, 0.1427], ["O", 0.4005, 0.898, 0.8913], ["Mg", 0.1652, 0.7641, 0.0194], ["O", 0.6331, 0.9066, 0.7934], ["O", 0.0656, 0.4247, 0.1223], ["O", 0.7848, 0.0573, 0.5684], ["Mg", 0.1456, 0.22, 0.6115], ["Y", 0.5215, 0.0677, 0.8479], ["O", 0.4709, 0.7691, 0.4029], ["Mg", 0.2147, 0.3218, 0.1168], ["O", 0.7775, 0.7044, 0.9633], ["O", 0.8683, 0.4021, 0.2849], ["Y", 0.9178, 0.3054, 0.1192], ["O", 0.2809, 0.2305, 0.51], ["O", 0.7619, 0.2199, 0.0491], ["Y", 0.4217, 0.3213, 0.6059], ["O", 0.1395, 0.9341, 0.0054], ["Mg", 0.6769, 0.1874, 0.6135], ["O", 0.3487, 0.1366, 0.7883], ["O", 0.6068, 0.4527, 0.1827], ["O", 0.1957, 0.3698, 0.9378], ["Mg", 0.2057, 0.5741, 0.5125], ["Mg", 0.4578, 0.3796, 0.193], ["Mg", 0.0746, 0.2479, 0.8956], ["O", 0.2543, 0.7093, 0.1651], ["O", 0.7043, 0.5963, 0.6872], ["O", 0.1698, 0.585, 0.6791], ["Y", 0.7326, 0.0446, 0.1404], ["O", 0.1178, 0.4782, 0.4024], ["O", 0.3453, 0.9693, 0.4821], ["O", 0.6004, 0.0032, 0.3352], ["Y", 0.0559, 0.5171, 0.9448]]}, "run_times": ["r²SCAN and HSE06 on the channel's crystal in our DFT code (8 atoms): 8 s on 16 vCPUs (Intel Xeon).", "melt, quench and vibrations of the glass with PET-MAD, 6 runs (110 atoms): 3,032 to 3,095 s each on 4 vCPUs (AMD EPYC).", "r²SCAN relaxation of the glass in our DFT code, 6 runs (110 atoms): 83 to 278 s each on 16 vCPUs (AMD EPYC, Intel Xeon).", "levels of the glass in our DFT code, once with HSE06 and twice with dielectric-dependent PBE0, 6 runs (110 atoms): 227 to 669 s each on 16 vCPUs (AMD EPYC, Intel Xeon).", "melt and quench of the insulator on the channel with PET-MAD, 10 runs (290 atoms): 727 to 2,215 s each on 16 vCPUs (AMD EPYC, Intel Xeon).", "r²SCAN relaxation of the stack in our DFT code, 10 runs (386 atoms): 258 to 1,148 s each on 16 vCPUs (AMD EPYC, Intel Xeon)."]}